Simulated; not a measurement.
{"material": "amorphous SiO₂/largely crystalline HfO₂ with an oxide layer of 75% Na and 25% Mo", "family": "dipole layers between amorphous silica and largely crystalline hafnia", "design": {"dopant": "Na", "codopant": "Mo", "share": 25}, "added_cations_1e14_per_cm2": {"Mo": 1.81, "Na": 5.44}, "method": "Learned potentials made this structure. NEP89 quenched the two films, and PET-MAD relaxed them, and then, with every mass set to 25 u, melted the middle of the stack at 5000 K, held it at 3200 K for 4.5 ps, cooled it to 1400 K in 9 ps and then to 100 K, and relaxed it. r²SCAN at 500 eV (PAW, Γ point, dipole correction) then relaxed it for up to 12 steps, towards 0.12 eV/Å. Atoms tagged 0 stayed where the potentials put them, and those tagged 2 moved as one body. The undoped stacks' and crystalline oxides' values were calculated beforehand in the DFT code, with the same PAW files. A threshold shift is the vacuum step of a blank, which is the same stack with a layer of HfO₂, less this stack's.", "check_against_measurements": "This method missed its check: for six elements, differences between mean shifts were 0.32 V off, where 0.25 was allowed and predicting no change gives 0.44. That supports a large change's direction, and not its size. The other quantities are unchecked. No measured shift was compared for Mo. No measured shift was compared for Na.", "limits": "There is no silicon channel, gate metal or fixed charge, and the layer was put at the interface by hand. The potentials have no explicit long-range electrostatics. PET-MAD's energies favour large dipoles more than r²SCAN's do, so it probably exaggerates differences between layers. The slab's free faces can set its gap. The melt's height is fixed by an assumed volume for each oxide, which the added thickness mostly repeats.", "note": "This is one small glass. Its step scatters from glass to glass by 0.6 to 1.2 V, depending on the layer, so only the mean of many is a prediction. A state's shares are as the DFT code divides it among the atoms, and another division would give other shares.", "zero_of_the_shifts": "The blank only adds HfO₂ to HfO₂, which should shift nothing, yet its vacuum step lies 0.26 ± 0.05 V from that of the stack with no layer, for an unknown cause. So the zero of these shifts is unsure by about that much, and those from the blank were mostly more negative than the measured ones.", "threshold_shift_of_all_cells_V": {"mean": -1.388, "standard_error": 0.07, "cells": 127, "mean_from_the_stack_with_no_layer": -1.122}, "r2SCAN": {"vacuum_step_hafnia_less_silica_eV": 0.673, "slab_gap_eV": 2.655, "highest_filled_state_shares": {"O": 0.95, "Si": 0.0, "Hf": 0.05, "Na": 0.0, "Mo": 0.0}, "lowest_empty_state_shares": {"O": 0.42, "Si": 0.0, "Hf": 0.04, "Na": 0.0, "Mo": 0.54}, "threshold_shift_V": -2.174, "largest_force_left_eV_per_angstrom": 0.086, "dopants": {"Mo": {"effective_coordination_number": 4.01, "oxygen_bond_angstrom": 1.788, "share_of_its_oxygens_on_Si": 0.11, "share_of_its_oxygens_on_Hf": 0.56}, "Na": {"effective_coordination_number": 4.05, "oxygen_bond_angstrom": 2.318, "share_of_its_oxygens_on_Si": 0.77, "share_of_its_oxygens_on_Hf": 0.14}}, "Si_O_Si_bridges": 44, "oxygens_on_one_Si": 8, "O_O_bonds": 0}, "structure_from_the_learned_potentials": {"cell_angstrom": [10.5, 10.5, 29.0], "elements": "O Si O O O O Si O O O Si O O O Si O O Si O Si O Si O O O Si O Si Si O Si Si O O O O Si O O O O O Si O O O O O Si Si Si Si O O O O O O O O Si O O Si Si Si O O Si O Si O O Hf O Hf Hf Hf Hf O Hf O Hf Hf O O Hf O Hf O Hf O Hf O O Hf O O O Hf O Hf O O O O O O O O O O Hf O O O O O O O O O O O Hf Hf Hf O Hf O O Hf O O O O Hf O Hf O Hf O O O Na O O Na O Na Mo Na Na O O O O O Na Mo O", "tags": "01010000100110100100010101110100001000111101111011010101101111101001001111221122122112121211222211111221222112212122211112221221111212111222212111111111111111111", "positions_angstrom": [[2.121, 7.28, 5.276], [6.362, 9.348, 9.812], [10.264, 1.556, 8.011], [5.941, 4.387, 17.992], [2.691, 8.242, 7.766], [8.355, 8.876, 6.831], [4.831, 10.38, 6.16], [0.05, 10.174, 6.05], [7.178, 1.111, 12.323], [6.27, 8.581, 8.399], [0.687, 0.964, 6.788], [2.581, 9.695, 11.928], [1.318, 2.694, 10.067], [10.127, 7.461, 5.647], [2.062, 8.571, 13.071], [0.096, 8.623, 8.063], [5.405, 4.219, 6.426], [5.188, 5.52, 10.329], [1.073, 3.748, 7.616], [0.381, 2.865, 8.77], [3.674, 9.359, 5.582], [8.881, 3.445, 10.593], [3.021, 3.514, 5.753], [7.245, 8.492, 10.801], [0.8, 4.905, 5.292], [7.136, 9.773, 15.165], [8.374, 9.716, 14.058], [5.879, 1.318, 13.288], [0.868, 6.426, 5.86], [4.57, 4.14, 10.757], [1.425, 3.586, 6.041], [3.498, 0.993, 8.383], [4.831, 1.484, 5.686], [4.603, 10.494, 7.752], [7.183, 0.284, 9.869], [6.742, 6.724, 6.669], [9.913, 8.779, 6.601], [4.023, 2.496, 7.985], [3.35, 0.87, 9.977], [1.896, 4.99, 10.958], [9.231, 9.979, 11.678], [7.375, 3.701, 10.625], [6.857, 8.356, 6.913], [3.926, 6.629, 10.543], [3.127, 8.431, 14.249], [9.608, 3.766, 9.156], [6.489, 6.113, 11.09], [1.055, 6.288, 7.479], [2.385, 6.52, 10.965], [6.98, 7.392, 11.955], [1.317, 7.613, 8.369], [9.283, 8.944, 12.972], [0.813, 2.128, 5.638], [0.441, 8.947, 13.271], [2.126, 0.716, 7.53], [4.6, 0.895, 12.304], [1.702, 2.869, 12.677], [6.137, 9.443, 5.917], [9.23, 1.801, 10.802], [1.444, 7.337, 9.922], [3.873, 10.43, 11.247], [10.032, 4.098, 11.63], [5.872, 7.768, 13.016], [5.452, 5.758, 7.039], [8.182, 0.631, 11.165], [3.242, 7.932, 6.248], [4.287, 6.706, 6.433], [4.888, 9.46, 10.472], [4.372, 2.923, 6.442], [5.309, 5.519, 8.646], [1.108, 3.652, 11.471], [8.572, 7.496, 12.574], [5.926, 1.693, 18.077], [7.749, 5.438, 17.992], [2.527, 3.381, 21.703], [4.277, 4.795, 22.189], [4.472, 5.803, 18.254], [9.497, 2.984, 19.602], [4.277, 10.042, 22.202], [6.032, 5.907, 21.908], [5.934, 8.499, 19.602], [9.526, 3.377, 21.707], [0.777, 4.792, 22.189], [2.475, 8.527, 19.644], [6.025, 0.299, 14.525], [2.527, 0.655, 21.906], [7.537, 0.475, 18.349], [4.276, 8.668, 23.674], [0.934, 0.512, 18.414], [7.773, 3.42, 23.661], [4.869, 7.352, 14.802], [2.598, 4.689, 18.093], [9.528, 2.126, 23.29], [2.526, 8.629, 21.719], [4.274, 3.423, 23.659], [0.778, 10.041, 22.202], [2.552, 1.77, 17.989], [6.485, 6.84, 18.647], [0.94, 9.904, 20.033], [0.776, 5.52, 18.286], [7.892, 10.409, 16.439], [7.779, 4.793, 22.192], [0.777, 6.227, 23.719], [7.586, 9.704, 19.918], [4.278, 0.984, 23.719], [6.024, 3.383, 21.704], [6.025, 8.63, 21.719], [0.774, 4.539, 20.042], [7.794, 4.518, 19.928], [0.778, 0.983, 23.72], [0.78, 3.421, 23.659], [0.171, 9.532, 16.959], [2.528, 7.374, 23.298], [4.235, 2.004, 19.91], [7.783, 6.227, 23.722], [9.527, 0.65, 21.911], [6.029, 0.655, 21.908], [1.077, 6.649, 16.438], [7.287, 2.894, 15.749], [7.735, 1.988, 19.806], [9.531, 1.323, 18.123], [9.528, 5.905, 21.904], [9.525, 8.626, 21.717], [4.277, 6.228, 23.718], [5.997, 3.13, 19.607], [7.776, 10.04, 22.204], [6.028, 2.131, 23.289], [9.286, 6.938, 17.857], [2.579, 3.194, 19.592], [7.984, 4.449, 13.556], [5.646, 2.831, 13.712], [2.528, 2.131, 23.288], [4.271, 9.827, 20.111], [2.526, 5.907, 21.903], [1.17, 7.202, 19.114], [4.22, 6.75, 16.6], [4.234, 0.566, 18.465], [7.778, 0.982, 23.724], [9.529, 7.373, 23.298], [0.778, 8.668, 23.674], [6.029, 7.376, 23.3], [4.123, 7.317, 19.53], [7.773, 8.667, 23.675], [6.367, 8.421, 15.529], [9.133, 1.694, 15.784], [5.764, 9.709, 18.043], [5.248, 5.372, 14.42], [3.837, 3.807, 12.911], [4.307, 4.524, 20.048], [0.775, 0.825, 11.819], [10.256, 7.829, 16.6], [9.77, 5.725, 13.325], [5.764, 2.408, 10.269], [9.596, 4.283, 17.983], [7.436, 5.504, 16.026], [0.823, 2.067, 19.788], [9.452, 7.65, 15.112], [2.658, 9.745, 18.048], [3.038, 4.207, 9.117], [6.79, 4.251, 14.765], [1.992, 7.08, 12.415]]}, "structure_after_r2SCAN": {"cell_angstrom": [10.5, 10.5, 29.0], "elements": "O Si O O O O Si O O O Si O O O Si O O Si O Si O Si O O O Si O Si Si O Si Si O O O O Si O O O O O Si O O O O O Si Si Si Si O O O O O O O O Si O O Si Si Si O O Si O Si O O Hf O Hf Hf Hf Hf O Hf O Hf Hf O O Hf O Hf O Hf O Hf O O Hf O O O Hf O Hf O O O O O O O O O O Hf O O O O O O O O O O O Hf Hf Hf O Hf O O Hf O O O O Hf O Hf O Hf O O O Na O O Na O Na Mo Na Na O O O O O Na Mo O", "tags": "01010000100110100100010101110100001000111101111011010101101111101001001111221122122112121211222211111221222112212122211112221221111212111222212111111111111111111", "positions_angstrom": [[2.121, 7.28, 5.276], [6.376, 9.279, 9.851], [10.264, 1.556, 8.011], [5.774, 4.251, 18.092], [2.691, 8.242, 7.766], [8.355, 8.876, 6.831], [4.831, 10.38, 6.16], [0.05, 10.174, 6.05], [7.223, 1.032, 12.4], [6.27, 8.581, 8.399], [0.687, 0.964, 6.788], [2.607, 9.635, 11.962], [1.363, 2.664, 10.027], [10.127, 7.461, 5.647], [2.078, 8.506, 13.113], [0.096, 8.623, 8.063], [5.405, 4.219, 6.426], [5.186, 5.49, 10.331], [1.073, 3.748, 7.616], [0.381, 2.865, 8.77], [3.674, 9.359, 5.582], [8.936, 3.332, 10.69], [3.021, 3.514, 5.753], [7.241, 8.399, 10.831], [0.8, 4.905, 5.292], [7.079, 9.626, 15.246], [8.375, 9.588, 14.193], [5.897, 1.2, 13.338], [0.868, 6.426, 5.86], [4.563, 4.109, 10.75], [1.425, 3.586, 6.041], [3.498, 0.993, 8.383], [4.831, 1.484, 5.686], [4.603, 10.494, 7.752], [7.213, 0.2, 9.94], [6.742, 6.724, 6.669], [9.913, 8.779, 6.601], [4.023, 2.496, 7.985], [3.364, 0.818, 9.978], [1.87, 4.967, 10.924], [9.231, 9.878, 11.802], [7.438, 3.614, 10.789], [6.857, 8.356, 6.913], [3.921, 6.593, 10.544], [3.136, 8.323, 14.286], [9.614, 3.726, 9.238], [6.502, 6.045, 11.075], [1.055, 6.288, 7.479], [2.379, 6.49, 10.963], [6.991, 7.295, 11.994], [1.317, 7.613, 8.369], [9.291, 8.827, 13.1], [0.813, 2.128, 5.638], [0.47, 8.901, 13.336], [2.126, 0.716, 7.53], [4.654, 0.82, 12.286], [1.856, 2.782, 12.619], [6.137, 9.443, 5.917], [9.273, 1.68, 10.843], [1.457, 7.333, 9.92], [3.884, 10.368, 11.249], [10.111, 3.943, 11.717], [5.869, 7.633, 13.051], [5.452, 5.758, 7.039], [8.212, 0.525, 11.243], [3.242, 7.932, 6.248], [4.287, 6.706, 6.433], [4.885, 9.385, 10.471], [4.372, 2.923, 6.442], [5.309, 5.519, 8.646], [1.194, 3.576, 11.459], [8.579, 7.406, 12.605], [5.726, 1.571, 18.196], [7.557, 5.32, 18.13], [2.32, 3.235, 21.834], [4.071, 4.65, 22.32], [4.286, 5.656, 18.338], [9.3, 2.856, 19.738], [4.07, 9.897, 22.333], [5.825, 5.762, 22.04], [5.722, 8.373, 19.729], [9.319, 3.232, 21.838], [0.57, 4.647, 22.32], [2.259, 8.388, 19.786], [5.991, 0.132, 14.531], [2.32, 0.51, 22.037], [7.334, 0.347, 18.476], [4.069, 8.523, 23.805], [0.734, 0.384, 18.566], [7.566, 3.274, 23.793], [4.846, 7.184, 14.859], [2.405, 4.587, 18.223], [9.321, 1.981, 23.422], [2.32, 8.484, 21.85], [4.067, 3.278, 23.791], [0.571, 9.895, 22.333], [2.344, 1.653, 18.127], [6.313, 6.711, 18.799], [0.728, 9.769, 20.165], [0.578, 5.417, 18.438], [7.727, 10.277, 16.562], [7.572, 4.647, 22.323], [0.57, 6.082, 23.851], [7.372, 9.573, 20.036], [4.071, 0.838, 23.85], [5.817, 3.237, 21.836], [5.818, 8.485, 21.85], [0.583, 4.394, 20.165], [7.592, 4.386, 20.049], [0.571, 0.837, 23.852], [0.573, 3.276, 23.791], [0.003, 9.401, 17.036], [2.321, 7.228, 23.429], [4.035, 1.871, 20.038], [7.576, 6.081, 23.854], [9.32, 0.504, 22.042], [5.822, 0.51, 22.04], [1.013, 6.572, 16.639], [7.386, 2.764, 15.67], [7.536, 1.856, 19.927], [9.335, 1.2, 18.255], [9.322, 5.76, 22.036], [9.318, 8.481, 21.849], [4.07, 6.083, 23.849], [5.8, 3.0, 19.732], [7.569, 9.895, 22.335], [5.821, 1.985, 23.421], [9.092, 6.836, 17.835], [2.378, 3.07, 19.72], [7.934, 4.525, 13.593], [5.654, 2.714, 13.743], [2.321, 1.986, 23.419], [4.064, 9.692, 20.239], [2.319, 5.762, 22.035], [0.915, 7.069, 19.33], [4.171, 6.541, 16.62], [4.028, 0.436, 18.602], [7.571, 0.836, 23.855], [9.322, 7.228, 23.429], [0.571, 8.523, 23.805], [5.822, 7.23, 23.431], [3.906, 7.204, 19.551], [7.566, 8.522, 23.807], [6.342, 8.251, 15.582], [9.11, 1.42, 15.94], [5.557, 9.576, 18.161], [5.191, 5.225, 14.414], [3.906, 3.801, 12.984], [4.124, 4.395, 20.158], [0.782, 0.736, 11.923], [10.141, 7.696, 16.635], [9.801, 5.64, 13.402], [5.78, 2.349, 10.564], [9.401, 4.185, 18.127], [7.263, 5.37, 16.133], [0.624, 1.931, 19.93], [9.532, 7.473, 15.037], [2.442, 9.612, 18.191], [3.049, 4.192, 9.115], [6.783, 4.16, 14.805], [1.984, 7.035, 12.413]]}, "run_times": ["melt and quench of 2 cells with the learned potential PET-MAD, 64 runs (161 atoms): 1,928 to 7,036 s each on 4 vCPUs (AMD EPYC, Intel Xeon).", "r²SCAN relaxation, 127 runs (161 atoms): 103 to 718 s each on 16 vCPUs (AMD EPYC, Intel Xeon).", "HSE06 single point, 4 runs (161 atoms): 745 to 790 s each on 16 vCPUs (AMD EPYC, Intel Xeon)."]}